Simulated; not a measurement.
{"material": "amorphous Hf₄₆Al₄₄La₅Si₅ oxynitride with 5% N", "nominal_atomic_percent": {"Al": 16.22, "Hf": 16.96, "La": 1.84, "N": 3.16, "O": 59.97, "Si": 1.84}, "how_its_cells_were_made": "The learned potential PET-MAD-S 1.6 cooled 6 melts of about 100 atoms (starting temperature 4100 to 4400 K) at 89 to 96 K/ps, with its pressure corrected to DFT's, to 45% of their starting temperature, and then to 300 K in a few ps. VASP, in r²SCAN+rVV10 without spin, then relaxed each glass's atoms and volume at 0 K. Springs kept the hot anions from pairing. So fast a quench leaves more disorder than a real glass has, and the composition may really crystallise or unmix.", "cell": "Number 1 of 6. One cell's values scatter about the glass's.", "atoms_in_the_cell": {"Al": 17, "Hf": 17, "La": 2, "N": 3, "O": 62, "Si": 2}, "structure": {"method": "A learned potential's quench, last relaxed in r²SCAN+rVV10 by our DFT code.", "cubic_cell_side_angstrom": 10.724, "positions_angstrom": {"Al": [[8.31, 2.77, 5.48], [4.77, 5.57, 6.17], [7.28, 6.34, 7.51], [2.18, 4.04, 7.72], [3.32, 3.2, 2.18], [1.54, 6.02, 2.76], [6.55, 0.65, 9.81], [1.54, 8.88, 3.0], [0.09, 1.92, 5.93], [9.43, 7.29, 2.63], [4.23, 6.2, 2.45], [2.26, 7.21, 5.76], [3.31, 10.57, 1.3], [2.92, 0.92, 4.03], [6.13, 3.05, 0.89], [9.66, 4.25, 8.01], [3.48, 2.6, 10.02]], "Hf": [[9.48, 3.51, 2.83], [2.02, 4.17, 4.79], [9.44, 2.23, 10.6], [10.53, 9.18, 0.39], [7.17, 5.9, 3.99], [2.76, 7.68, 0.25], [8.57, 5.34, 0.23], [9.28, 0.26, 3.34], [10.64, 7.16, 8.35], [6.07, 0.29, 6.58], [4.81, 5.59, 9.56], [8.22, 8.6, 5.87], [5.46, 2.67, 4.3], [1.31, 0.97, 9.0], [1.03, 4.62, 10.39], [3.97, 9.55, 8.64], [0.69, 9.79, 6.25]], "La": [[6.41, 8.15, 0.94], [4.68, 8.88, 4.38]], "N": [[9.65, 2.03, 4.45], [5.79, 6.93, 2.97], [7.35, 8.07, 7.79]], "O": [[1.83, 9.32, 1.13], [7.05, 9.7, 9.95], [3.3, 2.78, 4.11], [4.13, 9.31, 0.13], [9.37, 3.05, 6.82], [8.93, 7.94, 1.08], [1.67, 6.02, 0.93], [5.49, 4.64, 4.86], [6.96, 6.68, 5.78], [3.08, 4.91, 2.88], [5.13, 3.41, 2.28], [6.7, 2.16, 5.91], [0.15, 0.78, 7.31], [2.71, 2.46, 8.41], [2.53, 3.39, 0.6], [8.97, 5.83, 7.58], [1.57, 7.4, 7.31], [6.81, 9.83, 5.1], [3.02, 0.83, 10.33], [10.26, 3.99, 0.91], [2.94, 7.47, 2.59], [6.8, 6.06, 10.28], [0.63, 4.94, 8.24], [2.16, 10.06, 8.0], [2.94, 4.86, 9.22], [3.24, 4.68, 6.45], [3.98, 7.5, 9.15], [5.24, 10.09, 2.24], [4.0, 7.04, 5.65], [6.78, 1.52, 3.24], [9.68, 10.02, 5.09], [10.65, 9.85, 2.5], [7.77, 3.55, 1.12], [7.8, 10.21, 2.09], [5.09, 3.45, 10.21], [0.36, 2.72, 9.5], [4.67, 9.54, 6.8], [5.3, 0.52, 8.59], [2.9, 10.04, 3.21], [10.03, 8.41, 6.85], [10.2, 6.11, 10.13], [4.37, 6.32, 0.69], [3.2, 1.41, 2.21], [7.87, 10.47, 7.49], [1.08, 8.08, 9.88], [6.1, 1.23, 0.74], [4.58, 0.86, 4.96], [5.71, 5.47, 7.71], [10.66, 0.34, 10.4], [0.41, 7.41, 2.73], [1.59, 6.08, 4.65], [1.75, 8.7, 4.91], [8.74, 5.64, 2.4], [1.43, 0.79, 5.07], [9.47, 8.88, 9.31], [7.9, 3.95, 4.21], [7.98, 1.5, 9.61], [1.18, 3.27, 6.31], [8.52, 7.57, 4.08], [0.58, 4.3, 3.29], [8.77, 3.96, 9.49], [9.53, 1.7, 1.86]], "Si": [[8.01, 9.29, 8.67], [6.46, 0.39, 2.15]]}}, "density": {"method": "The volume that VASP's r²SCAN+rVV10 gave after the learned potential's quench.", "known_error": "It was 4% from the measured density (root mean square) in 45 oxide glasses and dense films.", "g_per_cm3": 6.54}, "thermal_conductivity": {"method": "Calculated by the harmonic theory of Allen and Feldman, in r²SCAN+rVV10 without spin, by our plane-wave PAW DFT code. That relaxed the cell's atoms again at its volume, to 0.003 eV/Å, and found its force constants by perturbation theory, at 500 eV and Γ. They were interpolated to 4×4×4 wavevectors, with the long-ranged forces of the Born charges. A mode's diffusivity sums its couplings to the others by the heat flux, and we gave that sum's delta function a Gaussian's standard deviation of 1.3 meV, which is four spacings of the lower half of the modes. The modes have Bose–Einstein statistics, and the structure is frozen at every temperature. Anharmonicity, the long free paths of sound waves, any electrons' heat and a film's interfaces are left out.", "known_error": "It usually reads low, and it failed its check on films. For about 55 bulk oxide glasses at room temperature, it gave a median 0.8 of the measured value, and 0.65 to 1.1 for eight in ten. About a quarter of those were measured as diffusivities, which we multiplied by our own heat capacities. For 19 oxide and nitride films the median was 0.8 too, but that range was 0.5 to 1.6, and it predicted the changes between one laboratory's films no better than assuming none. In–Zn and In–Ga–Zn oxides read 0.45 to 0.75, and no oxide of Hf or Zr could be checked. Other temperatures are nearly unchecked, and the cold values can be much lower still, as Si₃N₄'s was at 100 K.", "at_300_k_w_per_m_k": 0.885, "along_x_y_and_z_at_300_k_w_per_m_k": [0.87, 0.928, 0.857], "by_temperature_w_per_m_k": {"100 K": 0.384, "150 K": 0.561, "200 K": 0.702, "250 K": 0.807, "300 K": 0.885, "400 K": 0.985, "500 K": 1.04, "600 K": 1.08}}, "dielectric_response": {"method": "Perturbation theory in r²SCAN+rVV10 by our DFT code, on a shifted 2×2×2 mesh, with the ions' part from the harmonic modes at Γ. One soft mode can dominate that part in a cell.", "known_error": "These weren't themselves checked against measurements. In 356 oxide cells both constants were a median 2% above those of a method in VASP, whose static constant erred by about 25% against measured oxides. That one was 1.6 to 1.8 times too high for five of nine films with much La or Zr, and only 0.4 to 0.6 of the four highest measured constants, those of Nb₂O₅, SrTa₂O₆, LaLuO₃ and a bismuth borate.", "electronic_dielectric_constant": 3.7, "static_dielectric_constant": 17.7, "mean_born_charges_e": {"Al": 2.92, "Hf": 4.72, "La": 4.14, "N": -2.52, "O": -2.21, "Si": 3.18}}, "run_times": ["r²SCAN+rVV10 relaxation, perturbation theory with a field and Allen–Feldman sums in our DFT code (103 atoms): 658 s on 16 vCPUs (AMD EPYC)."]}